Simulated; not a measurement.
{"series": "The resistance of the Σ11 (77-1)/(-5-57)[1-10] asymmetric tilt boundary in cubic conductors", "what_changes": "the conductor, and with it any crystal structure and the boundary's lowest form, such as which element lies on its plane", "about": "These values are gathered from the members' own records, and the series may have further members that aren't given here. A pair of members is compared in the methods that have both. The methods disagree on it if two put it in opposite orders, each by more than any stated margin, and it's otherwise too close to tell if one is within that margin. Signs are counted likewise. A percentage is null where the mean size is within the margin. Agreement between methods doesn't show that they're right.", "quantities": [{"quantity": "the specific resistance at 300 K, in fΩ m²", "methods_and_checks": [{"for": ["Cu (fcc)", "Ag (fcc)", "Al (fcc)", "Rh (fcc)"], "about": "Landauer transmission from plane-wave DFT, in r²SCAN, PBEsol and LAK (the meta-GGA of Lebeda, Aschebrock and Kümmel), across one flat, ordered boundary that r²SCAN relaxed from potentials' proposals. The resistance leaves out the perfect crystals' ballistic one. This method missed its lab check. As a share of what measured polycrystals show for each boundary crossed, which is itself uncertain by up to twofold, the median resistance of clean coincidence boundaries was about 90% in Al, 20% in Cu and 20% in Ni. Against less certain measurements it was about 50% in Au and 80% in Mo. Aluminium's coherent twin resisted 9 times as much as in its one measurement, in each of two programs. Earlier studies by this method missed too, as real boundaries in bulk metals resisted more than the calculated ones."}, {"for": ["Co (fcc)", "Ni (fcc)"], "about": "The resistance leaves out the perfect crystals' ballistic one. In a magnet each spin's resistance is found alone, and the two are combined in parallel. This method missed its lab check. As a share of what measured polycrystals show for each boundary crossed, which is itself uncertain by up to twofold, the median resistance of clean coincidence boundaries was about 90% in Al, 20% in Cu and 20% in Ni. Against less certain measurements it was about 50% in Au and 80% in Mo. Aluminium's coherent twin resisted 9 times as much as in its one measurement, in each of two programs. Earlier studies by this method missed too, as real boundaries in bulk metals resisted more than the calculated ones."}, {"for": ["Ir (fcc)"], "about": "Landauer transmission from plane-wave DFT, in r²SCAN, PBEsol, LAK (the meta-GGA of Lebeda, Aschebrock and Kümmel) and PBEsol+SOC (with spin–orbit coupling), across one flat, ordered boundary that r²SCAN relaxed from potentials' proposals. The resistance leaves out the perfect crystals' ballistic one. This method missed its lab check. As a share of what measured polycrystals show for each boundary crossed, which is itself uncertain by up to twofold, the median resistance of clean coincidence boundaries was about 90% in Al, 20% in Cu and 20% in Ni. Against less certain measurements it was about 50% in Au and 80% in Mo. Aluminium's coherent twin resisted 9 times as much as in its one measurement, in each of two programs. Earlier studies by this method missed too, as real boundaries in bulk metals resisted more than the calculated ones."}, {"for": ["Pd (fcc)"], "about": "The resistance leaves out the perfect crystals' ballistic one. This method missed its lab check. As a share of what measured polycrystals show for each boundary crossed, which is itself uncertain by up to twofold, the median resistance of clean coincidence boundaries was about 90% in Al, 20% in Cu and 20% in Ni. Against less certain measurements it was about 50% in Au and 80% in Mo. Aluminium's coherent twin resisted 9 times as much as in its one measurement, in each of two programs. Earlier studies by this method missed too, as real boundaries in bulk metals resisted more than the calculated ones."}, {"for": ["Pt (fcc)"], "about": "The resistance leaves out the perfect crystals' ballistic one. This method missed its lab check. As a share of what measured polycrystals show for each boundary crossed, which is itself uncertain by up to twofold, the median resistance of clean coincidence boundaries was about 90% in Al, 20% in Cu and 20% in Ni. Against less certain measurements it was about 50% in Au and 80% in Mo. Aluminium's coherent twin resisted 9 times as much as in its one measurement, in each of two programs. Earlier studies by this method missed too, as real boundaries in bulk metals resisted more than the calculated ones."}, {"for": ["TiN (rock salt)"], "about": "Landauer transmission from plane-wave DFT, in r²SCAN, PBEsol and LAK (the meta-GGA of Lebeda, Aschebrock and Kümmel), across one flat, ordered boundary that r²SCAN relaxed from potentials' proposals. The resistance leaves out the perfect crystals' ballistic one. We found no usable measurement of the resistance of a boundary or fault in such a compound. On elemental metals' clean boundaries this method missed its lab check, as in earlier studies, since real polycrystals resisted up to several times as much."}], "members": [{"member": "Cu (fcc)", "note": "Few or none of the search's random starts led straight to this form, so a lower one may well exist. The bicrystal in which it was searched was distorted even in its grains' middles, so thicker grains may have another form.", "r²SCAN": 0.187, "PBEsol": 0.185, "LAK": 0.192}, {"member": "Ag (fcc)", "note": "A lower candidate was set aside, since its grains had distorted to their middles or its relaxation hadn't ended.", "r²SCAN": 0.173, "PBEsol": 0.19, "LAK": 0.168}, {"member": "Al (fcc)", "r²SCAN": 0.409, "PBEsol": 0.35, "LAK": 0.425}, {"member": "Co (fcc)"}, {"member": "Ir (fcc)", "note": "In PBEsol+SOC: the program didn't reach its target for the k-points. In the transmission's longer slab r²SCAN leaves a force of 0.10 eV/Å on a relaxed atom.", "r²SCAN": 0.556, "PBEsol": 0.543, "LAK": 0.584, "PBEsol+SOC": 0.581}, {"member": "Ni (fcc)"}, {"member": "Pd (fcc)"}, {"member": "Pt (fcc)"}, {"member": "Rh (fcc)", "r²SCAN": 0.372, "PBEsol": 0.382, "LAK": 0.358}, {"member": "TiN (rock salt)", "note": "In the transmission's longer slab r²SCAN leaves a force of 0.29 eV/Å on a relaxed atom.", "r²SCAN": 1.23, "PBEsol": 1.23, "LAK": 1.22}]}]}